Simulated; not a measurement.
{"formula": "KTlAs2O7", "space_group": "P1", "property": "electric field gradients and quadrupole couplings", "method": {"name": "r²SCAN", "program": "dft", "known_error": "In our tests on 74 crystals, 83 quadrupole couplings of various elements lay typically 10% from the measured ones, and within 25% four times in five, though small ones can be far off."}, "notes": ["The gradients are for atoms at rest. Vzz is the tensor's principal value of largest size. A coupling is the size of eQVzz/h, for the isotope's tabulated quadrupole moment Q (Stone, IAEA, INDC(NDS)-0833, 2021). A site's number counts its element's sites in the structure's order.", "Spin–orbit coupling is left out, which can move the gradients at and beside Tl. In our tests it moved some heavy elements' by next to nothing, and Bi's in Bi₂Se₃ by over half.", "We haven't compared a gradient at Tl1 and Tl2 with measurement, so the known error doesn't cover it.", "The remaining notes are on the crystal's structure and ground state.", "The gap in r²SCAN is typically 20 to 30% too narrow, by our tests."], "caution": "The crystal's structure or ground state is in some doubt; see the notes after the results.", "values": {"sites": {"K1": {"Vzz_1e21_V_per_m2": 1.43, "asymmetry": 0.37, "isotope": "39K", "quadrupole_coupling_size_MHz": 2.08, "highest_NQR_line_MHz": 1.07}, "K2": {"Vzz_1e21_V_per_m2": 2.48, "asymmetry": 0.79, "isotope": "39K", "quadrupole_coupling_size_MHz": 3.62, "highest_NQR_line_MHz": 1.99}, "Tl1": {"Vzz_1e21_V_per_m2": -5.95, "asymmetry": 0.76}, "Tl2": {"Vzz_1e21_V_per_m2": -8.68, "asymmetry": 0.59}, "As1": {"Vzz_1e21_V_per_m2": 11.3, "asymmetry": 0.17, "Vzz_axis": "towards a neighbouring O", "isotope": "75As", "quadrupole_coupling_size_MHz": 85.0, "highest_NQR_line_MHz": 42.7}, "As2": {"Vzz_1e21_V_per_m2": 12.1, "asymmetry": 0.27, "Vzz_axis": "towards a neighbouring O", "isotope": "75As", "quadrupole_coupling_size_MHz": 90.8, "highest_NQR_line_MHz": 46.0}, "As3": {"Vzz_1e21_V_per_m2": 11.9, "asymmetry": 0.11, "Vzz_axis": "towards a neighbouring O", "isotope": "75As", "quadrupole_coupling_size_MHz": 89.3, "highest_NQR_line_MHz": 44.7}, "As4": {"Vzz_1e21_V_per_m2": 12.9, "asymmetry": 0.31, "Vzz_axis": "towards a neighbouring O", "isotope": "75As", "quadrupole_coupling_size_MHz": 96.8, "highest_NQR_line_MHz": 49.2}, "O1": {"Vzz_1e21_V_per_m2": 12.7, "asymmetry": 0.52, "isotope": "17O", "quadrupole_coupling_size_MHz": 7.83, "highest_NQR_line_MHz": 2.24}, "O2": {"Vzz_1e21_V_per_m2": 13.6, "asymmetry": 0.51, "isotope": "17O", "quadrupole_coupling_size_MHz": 8.42, "highest_NQR_line_MHz": 2.42}, "O3": {"Vzz_1e21_V_per_m2": 12.7, "asymmetry": 0.7, "isotope": "17O", "quadrupole_coupling_size_MHz": 7.87, "highest_NQR_line_MHz": 2.19}, "O4": {"Vzz_1e21_V_per_m2": 13.8, "asymmetry": 0.78, "isotope": "17O", "quadrupole_coupling_size_MHz": 8.55, "highest_NQR_line_MHz": 2.35}, "O5": {"Vzz_1e21_V_per_m2": 13.5, "asymmetry": 0.54, "isotope": "17O", "quadrupole_coupling_size_MHz": 8.33, "highest_NQR_line_MHz": 2.38}, "O6": {"Vzz_1e21_V_per_m2": 14.1, "asymmetry": 0.5, "isotope": "17O", "quadrupole_coupling_size_MHz": 8.71, "highest_NQR_line_MHz": 2.5}, "O7": {"Vzz_1e21_V_per_m2": 13.7, "asymmetry": 0.27, "isotope": "17O", "quadrupole_coupling_size_MHz": 8.46, "highest_NQR_line_MHz": 2.5}, "O8": {"Vzz_1e21_V_per_m2": 14.0, "asymmetry": 0.5, "isotope": "17O", "quadrupole_coupling_size_MHz": 8.68, "highest_NQR_line_MHz": 2.49}, "O9": {"Vzz_1e21_V_per_m2": 13.9, "asymmetry": 0.35, "isotope": "17O", "quadrupole_coupling_size_MHz": 8.59, "highest_NQR_line_MHz": 2.52}, "O10": {"Vzz_1e21_V_per_m2": 13.2, "asymmetry": 0.59, "isotope": "17O", "quadrupole_coupling_size_MHz": 8.18, "highest_NQR_line_MHz": 2.32}, "O11": {"Vzz_1e21_V_per_m2": 13.4, "asymmetry": 0.6, "isotope": "17O", "quadrupole_coupling_size_MHz": 8.33, "highest_NQR_line_MHz": 2.36}, "O12": {"Vzz_1e21_V_per_m2": 13.8, "asymmetry": 0.76, "isotope": "17O", "quadrupole_coupling_size_MHz": 8.54, "highest_NQR_line_MHz": 2.35}, "O13": {"Vzz_1e21_V_per_m2": 13.8, "asymmetry": 0.5, "isotope": "17O", "quadrupole_coupling_size_MHz": 8.57, "highest_NQR_line_MHz": 2.46}, "O14": {"Vzz_1e21_V_per_m2": 13.0, "asymmetry": 0.46, "isotope": "17O", "quadrupole_coupling_size_MHz": 8.06, "highest_NQR_line_MHz": 2.33}}}, "structure": {"cell": {"a": 6.68, "b": 6.755, "c": 8.324, "alpha": 96.32, "beta": 100.41, "gamma": 107.97}, "sites": [["K", "1a", 0, 0, 0], ["K", "1a", 0.1163, 0.9003, 0.5597], ["Tl", "1a", 0.4224, 0.5977, 0.8223], ["Tl", "1a", 0.7049, 0.2196, 0.3777], ["As", "1a", 0.258, 0.3748, 0.403], ["As", "1a", 0.5205, 0.151, 0.931], ["As", "1a", 0.6189, 0.6749, 0.2687], ["As", "1a", 0.8781, 0.4624, 0.7968], ["O", "1a", 0.1266, 0.6287, 0.8924], ["O", "1a", 0.2592, 0.5615, 0.5525], ["O", "1a", 0.3355, 0.2529, 0.8418], ["O", "1a", 0.3519, 0.5009, 0.2429], ["O", "1a", 0.4096, 0.2292, 0.4666], ["O", "1a", 0.4854, 0.1114, 0.1193], ["O", "1a", 0.5086, 0.9402, 0.8], ["O", "1a", 0.6441, 0.719, 0.0789], ["O", "1a", 0.6546, 0.8886, 0.4069], ["O", "1a", 0.7314, 0.6169, 0.7455], ["O", "1a", 0.7921, 0.5583, 0.3519], ["O", "1a", 0.7851, 0.3315, 0.9571], ["O", "1a", 0.8754, 0.2739, 0.6489], ["O", "1a", 1.0113, 0.2078, 0.305]], "relaxed_in": "r²SCAN", "starting_structure": "a guess, made by putting other elements into another crystal's structure, and relaxing or resizing it with learned potentials"}, "ground_state": {"method": "r²SCAN", "program": "dft", "energy_above_hull_meV_per_atom": 0, "magnetic_order": "none"}, "notes_on_the_results": {"notes": ["By Löwdin's projections, As2's p orbital along the axis of Vzz holds 0.67 electrons, and the two across it 0.67 each on average; As3's p orbital along the axis of Vzz holds 0.66 electrons, and the two across it 0.66 each on average; As4's p orbital along the axis of Vzz holds 0.67 electrons, and the two across it 0.66 each on average. These counts move charge from anions to cations, so they compare only between sites with like neighbours, and to about 0.03 electron. In our tests an imbalance of under 0.2 electron followed the gradient poorly.", "The remaining notes are on the crystal's structure and ground state.", "The crystal's relaxation moved far from the starting structure."]}, "run_times": {"this_property": ["r²SCAN single point with electric field gradients (22 atoms, 120 k-points): 32 s on 16 vCPUs (Intel Xeon).", "r²SCAN single point (22 atoms, 120 k-points): 49 s on 16 vCPUs (Intel Xeon).", "Together these used 22 vCPU-minutes."]}}